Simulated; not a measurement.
{"formula": "NaBaIrH6", "space_group": "F-43m", "property": "Mössbauer parameters", "of": {"nucleus": "193Ir"}, "method": {"name": "r²SCAN", "program": "dft", "known_error": "In our tests its isomer shifts missed 7 measured ones by 0.12 mm/s on average, of a range of 2.5, but none was in an alloy."}, "notes": ["The parameters are for atoms at rest. They are calculated with harder PAW data than usual. Velocities are for the γ ray of 73 keV.", "The isomer shift is against Ir metal, from the density at the nucleus by a straight line that is fitted to the measured shifts of 7 sites. So few sites make the known error itself unsure, and five of them are complex ions, which we calculated in salts of our own choice.", "The values leave out spin–orbit coupling.", "The remaining notes are on the crystal's structure and ground state.", "The gap in r²SCAN is typically 20 to 30% too narrow, by our tests.", "With spin–orbit coupling a gap in r²SCAN is usually too narrow, so it needn't be nearer the real one than the gap without."], "structure": {"cell": {"a": 7.789}, "sites": [["Na", "4a", 0, 0, 0], ["Ba", "4b", 0.5, 0.5, 0.5], ["Ir", "4c", 0.25, 0.25, 0.25], ["H", "24g", 0.0351, 0.25, 0.25]], "relaxed_in": "r²SCAN", "starting_structure": "a calculated one from the Materials Project"}, "values": {"sites": {"Ir": {"isomer_shift_mm_per_s": 0.4, "quadrupole_splitting_mm_per_s": 0}}}, "ground_state": {"method": "r²SCAN", "program": "dft", "energy_above_hull_meV_per_atom": 0, "magnetic_order": "none"}, "notes_on_the_results": {"notes": ["By Löwdin's projections, Ir's d orbitals hold 8.03 electrons. These counts move charge from anions to cations, so they compare only between sites with like neighbours, and to about 0.03 electron."]}, "run_times": {"this_property": ["r²SCAN single point with electric field gradients (9 atoms, 7×7×7 k-mesh, 800 eV cutoff): 12 s on 4 vCPUs (AMD EPYC).", "r²SCAN single point (9 atoms, 7×7×7 k-mesh): 5 s on 4 vCPUs (AMD EPYC).", "Together these used 68 vCPU-seconds."]}}